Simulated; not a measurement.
{"formula": "Ba2ThTiS6", "space_group": "C2/m", "property": "orbital make-up of the electronic states", "method": {"name": "r²SCAN+rVV10, with Löwdin's projections of the states", "program": "our DFT code", "known_error": "In our tests on 61 crystals, our DFT code and VASP agreed within 0.05 eV on a centre and 1 point on a share nine times in ten, but another choice of orbitals often changes a share by 10 to 60% of itself, and typically moves a centre by 0.1 eV, or by 0.3 for an early metal's d and 0.7 for a metal's p."}, "notes": ["Our DFT code projects the states on free atoms' orbitals, made orthogonal by Löwdin's method, and our own script averages over energy, so counts and shares are approximate.", "A shell's centre is the mean energy of the middle 80% of its filled states, over all its element's atoms, and its marks are the means around their 10% and 90% points. Its count includes its share of the bonds, so a formally empty shell has one too.", "Energies are from the valence-band top, and states are counted down to −12 eV, or −17 for Ba 5p, Th 6d, Ti 3d and S 3p. A shell may have gaps between its marks, so its centre is a mean and needn't be a level. Weight in a distant band can pull a mark far out, and the centre too.", "The shares of the highest filled and the lowest empty state are means over any states that are degenerate with them. Those within 0.3 eV can differ, since a flatter band nearby can outweigh that state.", "In reality the 5f states of Th are much changed by spin–orbit coupling and by correlation, which are left out, so their figures are only a rough guide.", "The rest of the states lies in shells that aren't named, such as most elements' outer s, or in no orbital, as between the atoms. Most metals' empty p shells aren't projected on, so their neighbours' counts and shares take in part of that weight.", "The empty d shell of Ba is projected on for the shares, and not for the counts.", "The d shells of Ba and Th are wide enough to take in part of the neighbours' states, so their weight in the filled states can be too high.", "The f shell of Th is empty in the free atom, so its count is mixed in from other states, and its weight in the filled states depends much on the projection.", "These states are calculated without spin–orbit coupling, which would split Ba 5p, Th 5f and Th 6d."], "caution": "The crystal's structure or ground state is in some doubt; see the notes after the results.", "structure": {"cell": {"a": 12.291, "b": 7.092, "c": 7.274, "beta": 125.22}, "sites": [["Ba", "4i", 0.2457, 0, 0.7373], ["Th", "2a", 0, 0, 0], ["Ti", "2d", 0, 0.5, 0.5], ["S", "4i", 0.2659, 0, 0.1895], ["S", "8j", 0.0417, 0.262, 0.3082]], "relaxed_in": "r²SCAN+rVV10", "starting_structure": "a calculated one from the Alexandria database"}, "values": {"filled_shells": {"Ba 5p": {"electrons_per_atom": 6.0, "centre_eV": -12.28, "lower_mark_eV": -12.8, "upper_mark_eV": -11.3}, "Th 6d": {"electrons_per_atom": 2.5, "centre_eV": null, "lower_mark_eV": null, "upper_mark_eV": -1.2}, "Th 5f": {"electrons_per_atom": 0.7, "centre_eV": -1.36, "lower_mark_eV": -4.5, "upper_mark_eV": -0.5}, "Ti 3d": {"electrons_per_atom": 2.5, "centre_eV": null, "lower_mark_eV": null, "upper_mark_eV": -1.8}, "S 3p": {"electrons_per_atom": 4.9, "centre_eV": -1.91, "lower_mark_eV": -3.4, "upper_mark_eV": -0.5}}, "shares_within_0.3_eV_of_the_valence_band_top_percent": {"S 3p": 91, "Ba 5d": 4, "Th 5f": 1, "Ti 3d": 1, "the rest": 2}, "shares_within_0.3_eV_of_the_conduction_band_bottom_percent": {"Ti 3d": 74, "Th 6d": 12, "S 3p": 6, "Ba 5d": 3, "Th 5f": 2, "the rest": 3}, "shares_of_the_highest_filled_state_percent": {"S 3p": 93, "Ba 5d": 6, "the rest": 1}, "shares_of_the_lowest_empty_state_percent": {"Ti 3d": 77, "Th 6d": 17, "Ba 5d": 2, "S 3p": 1, "the rest": 3}}, "ground_state": {"method": "r²SCAN+rVV10", "program": "our DFT code", "energy_above_hull_meV_per_atom": 81, "magnetic_order": "none"}, "notes_on_the_results": {"notes": ["Part of Th 6d lies far down, among the s bands, which pull its lower mark down to −11.9 eV, and can pull its centre too, which comes out at −3.96 eV, so neither is given as a value.", "Part of Ti 3d lies far down, among the s bands, which pull its lower mark down to −7.1 eV, and can pull its centre too, which comes out at −2.79 eV, so neither is given as a value.", "The highest energy at which Ba 5p holds most of the states is −11.93 eV, with no empty range between that and the next filled states.", "The remaining notes are on the crystal's structure and ground state.", "At its size, the gap in r²SCAN+rVV10 is typically 20 to 40% too narrow, by our tests, and can be under half the real one."]}, "run_times": {"this_property": ["Our DFT code, r²SCAN+rVV10 single point with density of states, 2 runs (10 atoms, 5×5×5 k-mesh, 10×10×10 k-mesh for the density of states): 54 to 55 s each on 16 vCPUs (Intel Xeon).", "Of these, the runs added for the analysis of the shells (methods run: r²SCAN+rVV10) used 15 vCPU-minutes.", "Of these, the runs added for the analysis of the band edges (methods run: r²SCAN+rVV10) used 14 vCPU-minutes.", "A calculation may also rest on runs that weren't added for it."]}}